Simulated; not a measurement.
{"formula": "C16H18Cl2N2Pd", "space_group": "P-1", "property": "band gap", "method": {"name": "HSE06, without phonons or spin–orbit coupling, but for the values that name the coupling", "program": "dft", "known_error": ""}, "notes": ["If this gap lies between the filled and the empty d levels of Pd, excitations within that shell can absorb light far below it.", "Coordinates of k are in the reciprocal axes of the conventional cell."], "structure": {"cell": {"a": 8.554, "b": 9.391, "c": 10.313, "alpha": 75.46, "beta": 77.09, "gamma": 82.33}, "sites": [["N", "2i", 0.188, 0.1299, 0.3586], ["N", "2i", 0.3126, 0.1371, 0.5646], ["H", "2i", 0.0419, 0.0216, 0.2886], ["H", "2i", 0.0798, 0.6115, 0.6972], ["H", "2i", 0.0676, 0.2054, 0.1947], ["H", "2i", 0.1185, 0.3937, 0.8841], ["H", "2i", 0.0924, 0.9366, 0.0843], ["H", "2i", 0.1313, 0.1126, -0.0236], ["H", "2i", 0.1184, 0.7336, 0.969], ["H", "2i", 0.2732, 0.96, -0.0377], ["H", "2i", 0.2547, 0.5056, 0.4514], ["H", "2i", 0.3212, 0.9459, 0.1949], ["H", "2i", 0.3311, 0.264, 0.0231], ["H", "2i", 0.3806, 0.5006, 0.6465], ["H", "2i", 0.3891, 0.6516, 0.0181], ["H", "2i", 0.4159, 0.0247, 0.7261], ["H", "2i", 0.4278, 0.4358, 0.2076], ["H", "2i", 0.4746, 0.2539, 0.782], ["H", "2i", 0.4483, 0.1834, 0.1482], ["H", "2i", 0.4801, 0.1188, -0.0029], ["Pd", "2i", 0.2513, 0.9637, 0.509], ["C", "2i", 0.0013, 0.5699, 0.136], ["C", "2i", 0.022, 0.4477, 0.2411], ["C", "2i", 0.1291, 0.1043, 0.2453], ["C", "2i", 0.1331, 0.6421, 0.0546], ["C", "2i", 0.1859, 1.0119, 0.0349], ["C", "2i", 0.1763, 0.3982, 0.2656], ["C", "2i", 0.2066, 0.2614, 0.3684], ["C", "2i", 0.2638, 0.0478, 0.1405], ["C", "2i", 0.272, 0.2696, 0.4848], ["C", "2i", 0.2932, 0.4013, 0.5136], ["C", "2i", 0.2863, 0.5953, 0.0815], ["C", "2i", 0.3081, 0.4748, 0.1877], ["C", "2i", 0.3642, 0.3978, 0.623], ["C", "2i", 0.3839, 0.1336, 0.668], ["C", "2i", 0.3879, 0.1598, 0.074], ["C", "2i", 0.4134, 0.2622, 0.699], ["Cl", "2i", 0.1684, 0.7803, 0.4341], ["Cl", "2i", 0.3283, 0.7893, 0.6913]], "relaxed_in": "r²SCAN+rVV10", "starting_structure": "a measured one from the Crystallography Open Database"}, "values": {"band_gap_eV": 3.38, "gap_type": "direct", "valence_top_at": "zone-boundary point k = (0, 0, 0.5)", "conduction_bottom_at": "zone-boundary point k = (0, 0, 0.5)", "least_direct_gap_eV": 3.38, "band_gap_with_spin_orbit_eV": 3.33}, "ground_state": {"method": "r²SCAN+rVV10", "program": "dft", "energy_above_hull_meV_per_atom": 185, "band_gap_eV": 2.36, "magnetic_order": "none"}, "notes_on_the_results": {"notes": ["The gap with spin–orbit coupling is HSE06's, less the 0.05 eV that the coupling takes from the gap in r²SCAN on this structure.", "The remaining notes are on the crystal's structure and ground state.", "Its volume ends 7% smaller and its cell's c ends 6% shorter than in the measured structure from which it began. The calculation leaves out thermal and zero-point expansion."]}, "run_times": {"this_property": ["HSE06 single point with band energies (78 atoms, 12 k-points, bands at 6 k-points): 99 s on 32 vCPUs (Intel Xeon).", "r²SCAN single point, 2 runs (78 atoms): 14 s (18 k-points) and 23 s (60 k-points) on 16 vCPUs.", "r²SCAN single point with band energies, 3 runs (78 atoms, 18 k-points): from 14 s (bands at 15 k-points) to 37 s (bands at 95 k-points) on 16 vCPUs, summing to 71 s.", "r²SCAN+SOC single point with band energies (78 atoms, 18 k-points, with a search for the band edges over many further k-points): 51 s on 16 vCPUs (Intel Xeon).", "Together these used 95 vCPU-minutes.", "Of these, the runs added for a study of the band edges with spin–orbit coupling (methods run: r²SCAN, r²SCAN+SOC) used 42 vCPU-minutes.", "A calculation may also rest on runs that weren't added for it."]}}